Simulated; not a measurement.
{"material": "amorphous La₀.₆Al₀.₄O₁.₅ on monolayer MoS₂", "family": "amorphous insulators on monolayer channels", "design": {"channel": "MoS2", "host": "La", "guest": "Al", "share": 0.4, "nitrogen": 0}, "what": "one periodic stack of amorphous La₀.₆Al₀.₄O₁.₅ and monolayer MoS₂, with two interfaces", "formula": "Al18La26Mo12H8O70S24", "method": "A stack is periodic, with one perfect trigonal prismatic sheet of 12 formula units between the two faces of a film of the insulator. The film was melted and quenched alone by the learned potential PET-MAD, with every mass set to 25 u, and four hydrogens on each face, which extra anions balance (two H₂O in an oxide). Restraints kept it within 21 Å, the anions apart, and each hydrogen on an anion near its face. That potential, with D3's dispersion, laid the sheet on the film and set the stack's height. Then r²SCAN+rVV10 relaxed its atoms for up to about eight steps at Γ, and r²SCAN at one other k-point lined up the sheet and the film's middle by the potentials at their atoms. The insulator's edges are medians over 6 cells of the glass alone, which PET-MAD quenched and r²SCAN relaxed. They are from PBE0 with 1/ε∞ of exact exchange, in one snapshot of PET-MAD's zero-point and 300 K vibrations. The sheet is cut from the 2H crystal, as r²SCAN+rVV10 relaxes that. Its edges are the free sheet's in HSE06, each moved as spin–orbit coupling moves r²SCAN's. The code is our DFT code, but for the crystal, the spin–orbit shifts and the glass's ε∞, which are VASP's.", "check_against_measurements": {"summary": "This method failed its check, against 20 barriers for holes by photoemission on MoS₂ and WS₂ of one or more layers. A change of insulator was 1.31 eV off (root mean square), where 0.5 was allowed and predicting no change gives 1.28. The values were 1.0 eV off, and the worst, one each of TiO₂ and ZnO, 2.5 eV. Three changes of channel on silica were 0.95 eV off, against 0.57. Six conduction edges by internal photoemission were from 0.4 eV too low to 1.4 eV too high. These figures are from before hydrogen was tethered to the anions in the melt. The channel's gap, which the barrier for electrons subtracts, is unchecked, as are the density, the permittivity and the bonds.", "properties": {}}, "caveats": ["The barriers rest on the dipoles of the film's faces, which the potential and the assumed amount of hydrogen set, and the standard errors leave that out. The potential feels no long-range field, and nothing keeps a film unpolarised. So a stack's barriers are for the film's middle, between faces whose own can differ by 2 eV. An insulator that is grown on a sheet may meet it quite differently, and its screening of the sheet's gap isn't included.", "A stack has a gap if r²SCAN gives it over 0.3 eV at its one k-point. The others are averaged in, and the mean is unsound if they are the majority.", "By our own rule, a cell is partly crystallised if its cations' strongest Bragg peak is over half a perfect crystal's. Glassy ones have 0.15 to 0.4 of it, and some lie between.", "The hybrid's gaps of these glasses can miss those of real films by about 2 eV either way. Silica's is 9.9 eV against a measured 8.9 (Afanas'ev and Stesmans, 2000).", "The quick quench leaves defects in some films, such as molecules of water, or silicon with under four anions."], "this_stack": {"electron_barrier_ev": 3.381, "hole_barrier_ev": 0.499, "r2scan_gap_at_one_k_point_ev": 1.262}, "mean_of_all_stacks": {"electron_barrier_ev": 3.421, "hole_barrier_ev": 0.458, "percent_with_a_gap": 100.0}, "partly_crystallised": false, "strongest_bragg_peak_of_the_cations": 0.286, "closest_pair_across_without_hydrogen": {"atoms": "S–O", "angstrom": 2.79}, "hydrogens_on_no_anion": 0, "oxygens_with_two_or_more_hydrogens": 0, "quench_ps": 15.0, "structure_from_learned_potential": {"lattice_angstrom": [[11.0, 0.0, 0.0], [-5.5, 9.526, 0.0], [0.0, 0.0, 26.79]], "sites_fractional": [["Mo", 0.1673, 0.6825, 0.065], ["S", 0.8345, 0.3507, 0.0063], ["S", 0.835, 0.3487, 0.1223], ["Mo", 0.333, 0.0155, 0.0643], ["S", 0.0012, 0.6828, 0.007], ["S", 0.0009, 0.6837, 0.1232], ["Mo", 0.1686, 0.1822, 0.0631], ["S", 0.8348, 0.848, 0.0062], ["S", 0.8346, 0.8506, 0.1227], ["Mo", 0.3338, 0.5166, 0.0649], ["S", 0.0016, 0.1825, 0.0044], ["S", 0.0033, 0.1833, 0.1199], ["Mo", 0.5007, 0.8494, 0.0649], ["S", 0.1688, 0.5182, 0.0064], ["S", 0.1665, 0.5155, 0.1226], ["Mo", 0.5014, 0.3524, 0.0638], ["S", 0.1671, 0.0141, 0.0059], ["S", 0.1678, 0.0173, 0.1224], ["Mo", 0.6686, 0.6842, 0.0648], ["S", 0.3353, 0.3516, 0.0059], ["S", 0.3337, 0.3489, 0.1222], ["Mo", 0.8344, 0.0152, 0.0634], ["S", 0.5016, 0.683, 0.0075], ["S", 0.5013, 0.6833, 0.1233], ["Mo", 0.6685, 0.1829, 0.064], ["S", 0.3338, 0.8487, 0.007], ["S", 0.3341, 0.8502, 0.1229], ["Mo", 0.8348, 0.5169, 0.065], ["S", 0.5008, 0.1834, 0.0062], ["S", 0.5012, 0.1863, 0.1208], ["Mo", 0.0009, 0.8495, 0.0648], ["S", 0.6693, 0.5184, 0.0066], ["S", 0.6674, 0.5182, 0.1224], ["Mo", 0.0022, 0.3503, 0.0635], ["S", 0.6662, 0.0151, 0.006], ["S", 0.6688, 0.0168, 0.122], ["O", 0.9953, 0.4937, 0.242], ["La", 0.7019, 0.6209, 0.2712], ["O", 0.1933, 0.0447, 0.5802], ["La", 0.1596, 0.5179, 0.4052], ["O", 0.4794, 0.5946, 0.6244], ["O", 0.6848, 0.1073, 0.503], ["O", 0.6545, 0.4088, 0.6306], ["O", 0.8839, 0.6069, 0.3149], ["O", 0.6205, 0.1699, 0.3996], ["O", 0.4461, 0.3397, 0.548], ["O", 0.958, 0.6559, 0.4148], ["Al", 0.9361, 0.7373, 0.3619], ["La", 0.5688, 0.5652, 0.7038], ["O", 0.986, 0.9842, 0.7497], ["O", 0.3845, 0.8509, 0.6922], ["O", 0.9643, 0.9327, 0.2542], ["La", 0.8892, 0.5561, 0.6485], ["O", 0.5217, 0.7372, 0.7376], ["La", 0.2883, 0.2695, 0.6174], ["O", 0.5185, 0.8309, 0.5126], ["O", 0.8611, 0.1193, 0.2247], ["Al", 0.2176, 0.9812, 0.5231], ["O", 0.3711, 0.9661, 0.3665], ["O", 0.3653, 0.7124, 0.4301], ["O", 0.7659, 0.059, 0.7171], ["La", 0.9691, 0.6579, 0.5008], ["Al", 0.8043, 0.9258, 0.7385], ["O", 0.4247, 0.7307, 0.8969], ["O", 0.764, 0.5327, 0.7244], ["O", 0.2233, 0.8264, 0.5377], ["La", 0.4757, 0.9694, 0.4506], ["O", 0.3905, 0.5376, 0.5021], ["Al", 0.7359, 0.8205, 0.4103], ["O", 0.6046, 0.2094, 0.7218], ["O", 0.269, 0.3923, 0.3845], ["La", 0.8351, 0.1386, 0.378], ["O", 0.0425, 0.9181, 0.5004], ["Al", 0.0756, 0.0252, 0.3044], ["O", 0.1586, 0.641, 0.6265], ["O", 0.2465, 0.0262, 0.7078], ["Al", 0.1501, 0.4966, 0.6571], ["O", 0.71, 0.0592, 0.3026], ["O", 0.1572, 0.665, 0.3356], ["O", 0.0457, 0.0965, 0.6543], ["O", 0.6436, 0.6955, 0.4572], ["Al", 0.9852, 0.0371, 0.4836], ["O", 0.9225, 0.3436, 0.4305], ["O", 0.2549, 0.5354, 0.7102], ["O", 0.1022, 0.5384, 0.4973], ["O", 0.0246, 0.8263, 0.661], ["O", 0.0913, 0.8889, 0.339], ["La", 0.0635, 0.4312, 0.7769], ["O", 0.9851, 0.4078, 0.69], ["Al", 0.35, 0.3328, 0.3418], ["La", 0.5222, 0.8516, 0.3124], ["La", 0.3453, 0.3106, 0.4653], ["La", 0.0005, 0.0543, 0.8315], ["O", 0.1468, 0.3836, 0.6101], ["Al", 0.4867, 0.6942, 0.4675], ["La", 0.7531, 0.2584, 0.2531], ["O", 0.6763, 0.0457, 0.6003], ["O", 0.8539, 0.6651, 0.5746], ["O", 0.6614, 0.4184, 0.2289], ["La", 0.7586, 0.4143, 0.4049], ["O", 0.4703, 0.4508, 0.2967], ["La", 0.9312, 0.8999, 0.5943], ["La", 0.5822, 0.845, 0.649], ["La", 0.5274, 0.79, 0.8255], ["O", 0.4302, 0.3283, 0.6905], ["O", 0.2837, 0.724, 0.7873], ["O", 0.443, 0.2218, 0.8116], ["O", 0.7484, 0.4409, 0.4901], ["O", 0.6748, 0.8193, 0.2672], ["O", 0.9079, 0.3749, 0.3323], ["La", 0.6713, 0.3916, 0.7885], ["O", 0.5535, 0.2205, 0.3028], ["O", 0.8586, 0.3498, 0.5862], ["O", 0.5595, 0.0116, 0.7955], ["O", 0.8198, 0.2908, 0.7883], ["Al", 0.5405, 0.2635, 0.6707], ["Al", 0.9984, 0.5412, 0.3045], ["O", 0.4582, 0.1357, 0.6245], ["La", 0.6148, 0.249, 0.5567], ["Al", 0.8381, 0.9876, 0.2696], ["O", 0.3617, 0.0913, 0.4863], ["O", 0.6291, 0.892, 0.3908], ["O", 0.6067, 0.5764, 0.8034], ["La", 0.6066, 0.5803, 0.5559], ["O", 0.3149, 0.8673, 0.2719], ["O", 0.9511, 0.0697, 0.3257], ["O", 0.7805, 0.7425, 0.3624], ["Al", 0.0742, 0.9848, 0.6961], ["La", 0.8951, 0.2033, 0.6408], ["O", 0.6959, 0.823, 0.5748], ["O", 0.7711, 0.9052, 0.8043], ["O", 0.161, 0.9712, 0.8401], ["La", 0.2634, 0.9048, 0.6342], ["La", 0.4384, 0.2587, 0.2384], ["O", 0.8798, 0.9768, 0.4319], ["Al", 0.4821, 0.1527, 0.3601], ["Al", 0.3511, 0.7098, 0.7306], ["Al", 0.2286, 0.8505, 0.3287], ["O", 0.7609, 0.8197, 0.6844], ["La", 0.3404, 0.9828, 0.7762], ["Al", 0.6898, 0.9684, 0.5411], ["O", 0.4388, 0.2759, 0.3858], ["O", 0.1129, 0.2155, 0.4804], ["O", 0.8857, 0.0521, 0.5346], ["Al", 0.6918, 0.1347, 0.7565], ["La", 0.2771, 0.6365, 0.5509], ["O", 0.2473, 0.1745, 0.3048], ["O", 0.0933, 0.2699, 0.8099], ["O", 0.5131, 0.0797, 0.2217], ["La", 0.9393, 0.2947, 0.5113], ["H", 0.3775, 0.9518, 0.2519], ["H", 0.0303, 0.5566, 0.2141], ["H", 0.5061, 0.0356, 0.19], ["H", 0.9277, 0.1363, 0.1986], ["H", 0.6941, 0.6652, 0.8025], ["H", 0.185, 0.9499, 0.8723], ["H", 0.3966, 0.706, 0.9309], ["H", 0.3734, 0.2428, 0.8236]]}, "structure_after_r2scan": {"lattice_angstrom": [[11.0, 0.0, 0.0], [-5.5, 9.526, 0.0], [0.0, 0.0, 26.79]], "sites_fractional": [["Mo", 0.1981, 0.7141, 0.0608], ["S", 0.8648, 0.3813, 0.0027], ["S", 0.8641, 0.3794, 0.1194], ["Mo", 0.365, 0.0477, 0.0604], ["S", 0.031, 0.7145, 0.003], ["S", 0.0317, 0.7141, 0.1197], ["Mo", 0.1992, 0.2144, 0.0606], ["S", 0.8656, 0.8812, 0.0027], ["S", 0.8653, 0.882, 0.1199], ["Mo", 0.3658, 0.5485, 0.0609], ["S", 0.0318, 0.2142, 0.0024], ["S", 0.033, 0.2148, 0.1184], ["Mo", 0.5314, 0.8801, 0.0603], ["S", 0.1988, 0.5479, 0.0025], ["S", 0.1983, 0.5478, 0.1192], ["Mo", 0.5328, 0.3826, 0.0604], ["S", 0.1975, 0.0468, 0.0025], ["S", 0.1997, 0.0485, 0.1195], ["Mo", 0.6991, 0.7149, 0.0613], ["S", 0.3656, 0.382, 0.0024], ["S", 0.3659, 0.3813, 0.1192], ["Mo", 0.8648, 0.0474, 0.0608], ["S", 0.5334, 0.714, 0.0029], ["S", 0.5318, 0.7148, 0.1195], ["Mo", 0.6978, 0.2138, 0.0605], ["S", 0.3648, 0.8806, 0.0021], ["S", 0.3646, 0.8804, 0.1185], ["Mo", 0.8647, 0.5475, 0.0613], ["S", 0.5318, 0.2149, 0.0021], ["S", 0.5313, 0.2162, 0.1183], ["Mo", 0.0317, 0.8813, 0.0615], ["S", 0.6997, 0.5491, 0.0025], ["S", 0.6985, 0.5483, 0.1194], ["Mo", 0.0318, 0.3812, 0.0607], ["S", 0.698, 0.0469, 0.0021], ["S", 0.6972, 0.0466, 0.1187], ["O", 0.9942, 0.4927, 0.2409], ["La", 0.6906, 0.6103, 0.2745], ["O", 0.1838, 0.0305, 0.5816], ["La", 0.1533, 0.5084, 0.4078], ["O", 0.4631, 0.5873, 0.6283], ["O", 0.6701, 0.0946, 0.5045], ["O", 0.6427, 0.4003, 0.6329], ["O", 0.8761, 0.5952, 0.3147], ["O", 0.6139, 0.1549, 0.3976], ["O", 0.4327, 0.3246, 0.5512], ["O", 0.9472, 0.6428, 0.4155], ["Al", 0.9273, 0.7245, 0.3623], ["La", 0.5508, 0.5564, 0.7093], ["O", 0.9633, 0.9687, 0.7497], ["O", 0.3622, 0.845, 0.7024], ["O", 0.9727, 0.9413, 0.2485], ["La", 0.8778, 0.5461, 0.6512], ["O", 0.5167, 0.7421, 0.7425], ["La", 0.2746, 0.2513, 0.6218], ["O", 0.5101, 0.8189, 0.5146], ["O", 0.8624, 0.1171, 0.2196], ["Al", 0.2065, 0.9665, 0.5243], ["O", 0.3632, 0.9558, 0.3643], ["O", 0.357, 0.7028, 0.4335], ["O", 0.753, 0.0521, 0.7206], ["La", 0.9557, 0.6412, 0.5027], ["Al", 0.7799, 0.9112, 0.7419], ["O", 0.4337, 0.7441, 0.9107], ["O", 0.7478, 0.5221, 0.7268], ["O", 0.2132, 0.813, 0.5394], ["La", 0.4666, 0.9581, 0.4516], ["O", 0.3852, 0.5255, 0.5041], ["Al", 0.7259, 0.8107, 0.4079], ["O", 0.5909, 0.2005, 0.7273], ["O", 0.2648, 0.3834, 0.3862], ["La", 0.83, 0.1296, 0.3764], ["O", 0.0313, 0.904, 0.501], ["Al", 0.0712, 0.0162, 0.303], ["O", 0.1619, 0.6364, 0.629], ["O", 0.2278, 0.0236, 0.7069], ["Al", 0.1477, 0.4896, 0.6598], ["O", 0.7128, 0.0559, 0.2971], ["O", 0.1492, 0.6543, 0.336], ["O", 0.0262, 0.0802, 0.654], ["O", 0.6359, 0.69, 0.4556], ["Al", 0.9738, 0.0221, 0.4821], ["O", 0.9141, 0.3303, 0.4299], ["O", 0.254, 0.5295, 0.7129], ["O", 0.0901, 0.5228, 0.4985], ["O", 0.0092, 0.8115, 0.6622], ["O", 0.0802, 0.8756, 0.3375], ["La", 0.0645, 0.4245, 0.7797], ["O", 0.9814, 0.4049, 0.6918], ["Al", 0.3448, 0.3227, 0.344], ["La", 0.5203, 0.8554, 0.308], ["La", 0.3369, 0.2967, 0.468], ["La", 0.9964, 0.0406, 0.8302], ["O", 0.138, 0.3708, 0.6137], ["Al", 0.4791, 0.6823, 0.4698], ["La", 0.751, 0.2557, 0.2522], ["O", 0.6684, 0.0365, 0.6017], ["O", 0.8416, 0.6517, 0.5758], ["O", 0.6495, 0.4111, 0.226], ["La", 0.7469, 0.4002, 0.4068], ["O", 0.4619, 0.4374, 0.2975], ["La", 0.9186, 0.8877, 0.5931], ["La", 0.5659, 0.8363, 0.6513], ["La", 0.5181, 0.7882, 0.8316], ["O", 0.4203, 0.3199, 0.6944], ["O", 0.2712, 0.688, 0.7963], ["O", 0.4344, 0.2288, 0.8133], ["O", 0.7365, 0.4245, 0.4906], ["O", 0.6757, 0.814, 0.2635], ["O", 0.8987, 0.3616, 0.3291], ["La", 0.669, 0.3936, 0.794], ["O", 0.5471, 0.207, 0.3015], ["O", 0.8489, 0.3404, 0.5875], ["O", 0.5518, 0.008, 0.8008], ["O", 0.8142, 0.2884, 0.7918], ["Al", 0.5329, 0.2582, 0.6749], ["Al", 0.9921, 0.5313, 0.3047], ["O", 0.4507, 0.1253, 0.6299], ["La", 0.6033, 0.2355, 0.5603], ["Al", 0.8378, 0.9851, 0.2661], ["O", 0.3506, 0.0771, 0.4871], ["O", 0.6218, 0.8828, 0.3859], ["O", 0.5963, 0.5741, 0.8078], ["La", 0.5908, 0.5653, 0.5622], ["O", 0.299, 0.8552, 0.269], ["O", 0.9449, 0.0578, 0.3234], ["O", 0.7713, 0.7292, 0.3611], ["Al", 0.0516, 0.9684, 0.6965], ["La", 0.8854, 0.1949, 0.6443], ["O", 0.6822, 0.8116, 0.5785], ["O", 0.7576, 0.8947, 0.8083], ["O", 0.155, 0.9507, 0.8363], ["La", 0.25, 0.8933, 0.6372], ["La", 0.429, 0.2481, 0.24], ["O", 0.8734, 0.9657, 0.4288], ["Al", 0.4758, 0.1416, 0.3594], ["Al", 0.341, 0.7016, 0.7371], ["Al", 0.219, 0.8389, 0.3277], ["O", 0.7402, 0.807, 0.6872], ["La", 0.3432, 0.998, 0.7736], ["Al", 0.6778, 0.9557, 0.5428], ["O", 0.4383, 0.268, 0.3864], ["O", 0.1029, 0.2005, 0.4811], ["O", 0.8688, 0.0324, 0.5317], ["Al", 0.6853, 0.1313, 0.7613], ["La", 0.2669, 0.6242, 0.5523], ["O", 0.2442, 0.1645, 0.3064], ["O", 0.0928, 0.2621, 0.8125], ["O", 0.5085, 0.0739, 0.2177], ["La", 0.9251, 0.2788, 0.5121], ["H", 0.3594, 0.9399, 0.2496], ["H", 0.0319, 0.5664, 0.2165], ["H", 0.4999, 0.0232, 0.1874], ["H", 0.9437, 0.1425, 0.1993], ["H", 0.6813, 0.6652, 0.8057], ["H", 0.1811, 0.9304, 0.8683], ["H", 0.3404, 0.6847, 0.9235], ["H", 0.3685, 0.2617, 0.8176]]}, "definitions": "The barrier for holes is the channel's valence edge less the insulator's, and that for electrons is the insulator's conduction edge less the channel's. By our own rule, the glass's valence edge passes over one filled level for every 20 anions, which in oxides usually puts it 0.2 to 0.7 eV under the highest, and with nitrogen can put it further. Its conduction edge passes over up to as many empty levels that are spread over fewer than ten atoms.", "run_times": ["r²SCAN and HSE06 on the channel in our DFT code, 2 runs (3 to 12 atoms): 8 to 30 s each on 16 vCPUs (AMD EPYC, Intel Xeon).", "melt, quench and vibrations of the glass with PET-MAD, 6 runs (100 atoms): 806 to 864 s each on 4 vCPUs (Intel Xeon).", "r²SCAN relaxation of the glass in our DFT code, 6 runs (100 atoms): 93 to 363 s each on 16 vCPUs (AMD EPYC, Intel Xeon).", "levels of the glass in our DFT code, once with HSE06 and twice with dielectric-dependent PBE0, 6 runs (100 atoms): 216 to 385 s each on 16 vCPUs (AMD EPYC).", "melt and quench of the film with PET-MAD, 16 runs (122 atoms): 1,519 to 2,433 s each on 4 vCPUs (AMD EPYC).", "relaxation of the sheet on the film with PET-MAD and D3, 16 runs (158 atoms): 473 to 673 s each on 4 vCPUs (AMD EPYC).", "r²SCAN+rVV10 relaxation of the stack in our DFT code, 16 runs (158 atoms): 81 to 330 s each on 16 vCPUs (AMD EPYC, Intel Xeon)."]}